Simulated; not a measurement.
{"formula": "NbAuAl2", "space_group": "P4/mmm", "property": "relaxed structure and formation energy", "method": {"name": "r²SCAN", "program": "our DFT code", "known_error": "On alloys and other crystals with few anions or none in our tests, it missed measured formation enthalpies by 0.05 eV per atom and volumes by 1.5% on average. Its competing phases and elements may have used any of our builds. Put on one zero, their energies agreed within 0.13 meV per atom in nine of ten, but about one magnetic run in fifty ended in another state."}, "notes": ["A learned potential took the relaxation's first steps, and DFT finished it. No distortion of lower symmetry was looked for, except any that an order of spins or orbitals brings, so the crystal may be unstable against one.", "The values with spin–orbit coupling rest on a further run, with no atom moved. All the others leave it out. In our tests on six compounds, our DFT code and VASP differed by 0.01 eV per atom on average in the coupling's effect on the formation energy.", "The hull is built from a list of measured and predicted phases of these elements, in the same method. Most of those were relaxed by a learned potential and then loosely by DFT, which in a few left the potential's cell as it was.", "In our tests the cohesive energies of 22 transition metals missed by 0.4 eV per atom on average, and a compound carries its elements' errors in proportion.", "The states at the Fermi level are averaged over about 0.1 eV.", "The formation energy is relative to bcc Nb, fcc Au and fcc Al.", "Our list of phases has no other structure of this formula, so none was compared."], "values": {"formation_energy_eV_per_atom": -0.455, "energy_above_hull_meV_per_atom": 38, "cohesive_energy_eV_per_atom": 4.71, "band_gap_eV": 0.0, "states_at_fermi_level_per_eV_per_atom": 0.3, "unenhanced_sommerfeld_coefficient_mJ_per_K2_per_mol_of_atoms": 0.7, "density_g_per_cm3": 8.87, "volume_Å3_per_atom": 16.1, "magnetic_order": "none", "formation_energy_with_spin_orbit_eV_per_atom": -0.474, "band_gap_with_spin_orbit_eV": 0.0, "states_at_fermi_level_with_spin_orbit_per_eV_per_atom": 0.33, "dimensions_of_bonding": 3, "is_polar": false, "nearest_neighbours_Å": {"Au–Al": 2.8, "Nb–Al": 2.8}, "neighbours": {"Nb": "8 Al at 2.80 Å and 4 Au at 2.93 Å [cuboctahedron]", "Au": "8 Al at 2.80 Å and 4 Nb at 2.93 Å [cuboctahedron]", "Al": "4 Nb at 2.80 Å, 4 Au at 2.80 Å and 4 Al at 2.93 Å [cuboctahedron]"}, "shortest_distances_of_other_pairs_Å": {"Nb–Nb": 3.76, "Au–Au": 3.76}, "lowest_mixture_of_other_formulas": [{"formula": "Nb2AuAl3", "space_group": "P6_3/mmc", "share_of_atoms": 0.75, "formation_energy_eV_per_atom": -0.522, "structure_is_from": "OQMD"}, {"formula": "Au7Al4", "space_group": "P2_1/m", "share_of_atoms": 0.138, "formation_energy_eV_per_atom": -0.349, "structure_is_from": "our own calculations"}, {"formula": "AuAl2", "space_group": "Fm-3m", "share_of_atoms": 0.113, "formation_energy_eV_per_atom": -0.483, "structure_is_from": "the Materials Project"}], "energy_above_that_mixture_meV_per_atom": 38}, "structure": {"cell": {"a": 4.138, "c": 3.76}, "sites": [["Nb", "1a", 0, 0, 0], ["Au", "1c", 0.5, 0.5, 0], ["Al", "2e", 0, 0.5, 0.5]], "relaxed_in": "r²SCAN", "before_relaxation": {"source": "a calculated one from the Alexandria database", "space_group": "P4/mmm", "cell": {"a": 4.166, "c": 3.784}, "sites": [["Nb", "1a", 0, 0, 0], ["Au", "1c", 0.5, 0.5, 0], ["Al", "2e", 0, 0.5, 0.5]]}}, "notes_on_the_results": {"notes": ["The relaxed crystal is itself among the listed phases, one from Alexandria.", "No lower state came from starting with parallel or opposed spins."]}, "run_times": {"relaxation_and_ground_state": ["The learned potential PET-MAD, first guess at the structure, which DFT may not use (4 atoms): 10 s on 4 vCPUs (AMD EPYC).", "Our DFT code, r²SCAN single point, 13 runs: from 5 s (4 atoms, 490 k-points, light settings) to 14 s (8 atoms, 252 k-points, spin-polarised, light settings) on 4 vCPUs (Intel Xeon), summing to 1.7 min.", "Our DFT code, r²SCAN relaxation (4 atoms, 588 k-points, 4 steps): 10 s on 4 vCPUs (Intel Xeon).", "Our DFT code, r²SCAN relaxation (4 atoms, 3,072 k-points, 5 steps): 6 s on 16 vCPUs (AMD EPYC).", "Our DFT code, r²SCAN single point with band energies (4 atoms, 686 k-points, bands at 291 k-points): 12 s on 4 vCPUs (Intel Xeon).", "Our DFT code, r²SCAN single point with density of states (4 atoms, 2,304 k-points): 12 s on 4 vCPUs (Intel Xeon).", "Our DFT code, r²SCAN+SOC single point with density of states (4 atoms, 2,304 k-points): 8 s on 16 vCPUs (AMD EPYC).", "Together these used 14 vCPU-minutes."]}}